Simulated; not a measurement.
{"formula": "Ni7GaSb2As2", "space_group": "I4/mmm", "property": "orbital make-up of the electronic states", "method": {"name": "r²SCAN, with Löwdin's projections of the states", "program": "our DFT code", "known_error": "In our tests on 61 crystals, our DFT code and VASP agreed within 0.05 eV on a centre and 1 point on a share nine times in ten, but another choice of orbitals often changes a share by 10 to 60% of itself, and typically moves a centre by 0.1 eV, or by 0.3 for an early metal's d and 0.7 for a metal's p."}, "notes": ["Our DFT code projects the states on free atoms' orbitals, made orthogonal by Löwdin's method, and our own script averages over energy, so counts and shares are approximate.", "A shell's centre is the mean energy of the middle 80% of its filled states, over all its element's atoms, and its marks are the means around their 10% and 90% points. Its count includes its share of the bonds, so a formally empty shell has one too.", "Energies are from the Fermi level, and states are counted down to −12 eV, or −17 for Ga 4s, Ga 4p, Sb 5s, Sb 5p, As 4s and As 4p. A shell may have gaps between its marks, so its centre is a mean and needn't be a level. Weight in a distant band can pull a mark far out, and the centre too.", "Densities of states are of both spins, and are converged to about 5%, except beside narrow peaks and in dips. Those at the Fermi level are averaged over about 0.1 eV, so beside a steep edge they take in its tail.", "The rest of the states lies in shells that aren't named, such as most elements' outer s, or in no orbital, as between the atoms. Most metals' empty p shells aren't projected on, so their neighbours' counts and shares take in part of that weight.", "These states are calculated without spin–orbit coupling, which would split Sb 5p."], "structure": {"cell": {"a": 3.594, "c": 28.138}, "sites": [["Ni", "2a", 0, 0, 0], ["Ni", "4e", 0, 0, 0.1954], ["Ni", "8g", 0, 0.5, 0.0621], ["Ga", "2b", 0, 0, 0.5], ["Sb", "4e", 0, 0, 0.288], ["As", "4e", 0, 0, 0.113]], "relaxed_in": "r²SCAN", "starting_structure": "a calculated one from the Alexandria database"}, "values": {"filled_shells": {"Ni 3d": {"electrons_per_atom": 8.9, "centre_eV": -2.04, "lower_mark_eV": -3.8, "upper_mark_eV": -0.8}, "Ga 4s": {"electrons_per_atom": 1.3, "centre_eV": -7.55, "lower_mark_eV": -9.3, "upper_mark_eV": -2.5}, "Ga 4p": {"electrons_per_atom": 2.6, "centre_eV": -4.07, "lower_mark_eV": -6.8, "upper_mark_eV": -1.5}, "Sb 5s": {"electrons_per_atom": 1.8, "centre_eV": -9.59, "lower_mark_eV": -12.0, "upper_mark_eV": -4.0}, "Sb 5p": {"electrons_per_atom": 3.3, "centre_eV": -3.76, "lower_mark_eV": null, "upper_mark_eV": -1.0}, "As 4s": {"electrons_per_atom": 1.7, "centre_eV": -11.47, "lower_mark_eV": -12.5, "upper_mark_eV": -6.1}, "As 4p": {"electrons_per_atom": 3.7, "centre_eV": -3.77, "lower_mark_eV": -5.8, "upper_mark_eV": -0.9}}, "states_at_the_fermi_level_per_eV_per_atom": 0.34, "mean_states_per_eV_per_atom_in_ranges_from_the_fermi_level": {"−1.5 to 0 eV": 1.31, "−0.3 to 0 eV": 0.47, "0 to 0.3 eV": 0.33, "0 to 1.5 eV": 0.43}, "shares_at_the_fermi_level_percent": {"Ni 3d": 53, "Sb 5p": 17, "As 4p": 14, "Sb 5s": 3, "Ga 4p": 2, "Ga 4s": 1, "As 4s": 1, "the rest": 8}, "states_at_the_fermi_level_per_eV_per_atom_of_its_element": {"Ni 3d": 0.31, "Ga 4s": 0.05, "Ga 4p": 0.099, "Sb 5s": 0.07, "Sb 5p": 0.34, "As 4s": 0.011, "As 4p": 0.29}}, "ground_state": {"method": "r²SCAN", "program": "our DFT code", "energy_above_hull_meV_per_atom": 61, "magnetic_order": "none"}, "notes_on_the_results": {"notes": ["Part of Sb 5p lies far down, among the s bands, which pull its lower mark down to −7.4 eV, so that isn't given as a value.", "Within 1.5 eV of the Fermi level the density of states, per eV and atom and averaged over about 0.1 eV, is highest (2.05) at −1.40 eV. Within 1.5 eV of the Fermi level it is lowest (0.33) at +0.20 eV."]}, "run_times": {"this_property": ["Our DFT code, r²SCAN single point with density of states (12 atoms, 10×10×10 k-mesh, 18×18×18 k-mesh for the density of states): 1.7 min on 16 vCPUs (Intel Xeon)."]}}